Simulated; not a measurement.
{"formula": "MnH2CPO6", "space_group": "C2/m", "property": "band gap and magnetic moments under pressure", "method": {"name": "r²SCAN+U (U = 1.7 eV on Mn), from cells of slightly less and more volume with the shape and atoms relaxed, at 0 K", "program": "dft", "known_error": "In our tests of r²SCAN on nine mostly stiff crystals without moments, the gap's dE/d ln V was on average 1.0 eV from the measured one and its dE/dP 7 meV per GPa, though a soft crystal's error per GPa can be many times that, and those tests say nothing of a magnet's slopes."}, "notes": ["The remaining notes are on the crystal's structure and ground state.", "In our tests on oxides of divalent Mn or Ni, the gap in r²SCAN with a U was mostly too narrow, by up to 1.8 eV.", "r²SCAN+U can choose the wrong magnetic order, or give one to a crystal that really has none."], "values": {"gap_slope_with_pressure_meV_per_GPa": -125, "gap_slope_with_log_volume_eV": 7.01, "least_direct_gap_slope_with_log_volume_eV": 6.69, "log_moment_slope_with_log_volume": 0.02, "hydrostatic_bulk_modulus_GPa": 56.1}, "structure": {"cell": {"a": 5.999, "b": 15.053, "c": 5.517, "beta": 111.87}, "sites": [["Mn", "4g", 0, 0.1922, 0], ["H", "8j", 0.2213, 0.4049, 0.3228], ["C", "4i", 0.103, 0, 0.9478], ["P", "4h", 0, 0.329, 0.5], ["O", "8j", 0.1114, 0.2758, 0.7503], ["O", "8j", 0.1787, 0.0744, 0.9106], ["O", "8j", 0.2084, 0.39, 0.4926]], "relaxed_in": "r²SCAN+U (U = 1.7 eV on Mn)", "starting_structure": "a measured one from the Crystallography Open Database"}, "ground_state": {"method": "r²SCAN+U", "program": "dft", "energy_above_hull_meV_per_atom": 25, "band_gap_eV": 3.31, "magnetic_order": "antiferromagnetic"}, "notes_on_the_results": {"notes": ["With 2% less and more volume (steps of 0.02 in ln V), and the shape and atoms relaxed, in the same magnetic order, the pressure changes by +1.19 and −1.06 GPa, which is a bulk modulus of 56.1 GPa. Each 1% of volume changes a by 0.56%, b by 0.28% and c by 0.12%, and the angles too.", "The r²SCAN+U gap changes by −152 meV when squeezed and by +128 meV when stretched, so dE/d ln V is 7.01 eV and dE/dP is −124.8 meV per GPa.", "The least direct gap changes by −145 meV when squeezed and by +122 meV when stretched, so its dE/d ln V is 6.69 eV and its dE/dP is −119.2 meV per GPa.", "The integral of the spin density's size, which is 0.45 μB per atom, changes by −0.04% when squeezed and by +0.04% when stretched, so d ln m/d ln V is 0.02."]}, "run_times": {"this_property": ["r²SCAN+U relaxation in a fixed cell, 7 runs (44 atoms, 96 k-points, spin-polarised): from 70 s (4 steps) to 1.9 min (7 steps) on 16 vCPUs (AMD EPYC), summing to 12 min.", "r²SCAN+U single point with band energies, 3 runs (44 atoms, 96 k-points, bands at 54 k-points, spin-polarised): 47 to 63 s each on 16 vCPUs (AMD EPYC), summing to 2.7 min.", "Together these used 3.8 vCPU-hours."]}}